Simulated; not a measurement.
{"formula": "LiMoBr6", "space_group": "C2/m", "property": "effective masses", "method": {"name": "r²SCAN+U+rVV10 without spin–orbit coupling or phonons, as the bare bands' conductivity masses, averaged over each edge's carriers at 300 K", "program": "The DFT code and BoltzTraP2 26.3.1", "known_error": "We have no test on magnets, whose masses depend strongly on the functional and the U."}, "notes": ["A carrier's mass is the harmonic mean over directions.", "The distance to the next band is the least at one k-point, among the states within 0.1 eV of the edge.", "A density-of-states mass is that of one band with both spins which would hold as many carriers.", "The moments are held in their order, which a real crystal may have lost at 300 K. Another order, even of nearly the same energy, can halve or double a heavy mass.", "These masses can depend strongly on the U, and with the same U two codes differed by a quarter in one of our tests. Real carriers in such a crystal may hop as small polarons, which are left out.", "Coordinates of k are in the reciprocal axes of the conventional cell.", "The remaining notes are on the crystal's structure and ground state.", "r²SCAN+U+rVV10 can choose the wrong magnetic order, or give one to a crystal that really has none."], "caution": "Some of these results are doubtful; see the notes after them.", "structure": {"cell": {"a": 6.573, "b": 11.08, "c": 6.498, "beta": 111.34}, "sites": [["Li", "2a", 0, 0, 0], ["Mo", "2d", 0, 0.5, 0.5], ["Br", "4i", 0.2686, 0, 0.7258], ["Br", "8j", 0.2402, 0.3388, 0.7469]], "relaxed_in": "r²SCAN+U+rVV10 (U = 2.7 eV on Mo)", "starting_structure": "a calculated one from the Alexandria database"}, "values": {"electron_mass_mₑ": 1.1, "electron_masses_by_direction_mₑ": {"at 6° from [10−1]": 0.46, "at 5° from [101]": 2.1, "along b": 11}, "electron_mass_within_layers_mₑ": 0.76, "electron_density_of_states_mass_mₑ": 1.7, "effective_density_of_conduction_states_at_300_K_per_cm3": 5.5e+19, "conduction_bottom_at": "Γ", "distance_to_the_next_conduction_band_of_its_spin_eV": 0.32, "distance_to_the_conduction_bottom_of_the_other_spin_eV": 1.55, "hole_mass_mₑ": 2.8, "hole_masses_by_direction_mₑ": {"at 9° from [10−1]": 2.0, "along b": 3.3, "at 8° from [101]": 3.8}, "hole_mass_within_layers_mₑ": 2.6, "hole_density_of_states_mass_mₑ": 4.5, "effective_density_of_valence_states_at_300_K_per_cm3": 2.4e+20, "valence_top_at": "near k = (0.33, 1, 0.03)", "distance_to_the_next_valence_band_of_its_spin_eV": 0.0, "distance_to_the_valence_top_of_the_other_spin_eV": 0.1}, "ground_state": {"method": "r²SCAN+U+rVV10", "program": "dft", "energy_above_hull_meV_per_atom": 126, "magnetic_order": "ferromagnetic"}, "notes_on_the_results": {"notes": ["The gap of these bands, 0.32 eV, is well under HSE06's, 1.06, so their edges may be other states than the real ones, or have other shapes.", "The remaining notes are on the crystal's structure and ground state.", "The gap in r²SCAN+U+rVV10 may be too narrow, but a U on Mo or W can also open a gap in a crystal that is really a metal."]}, "run_times": {"this_property": ["r²SCAN+U+rVV10 single point with band energies, 6 runs (8 atoms, 192 k-points, spin-polarised): from 10 s (bands at 299 k-points) to 22 s (bands at 320 k-points) on 16 vCPUs, summing to 84 s.", "BoltzTraP2, band interpolation and Boltzmann transport (8 atoms, 12 bands, 613 irreducible k-points): 12 s on 4 vCPUs (AMD EPYC).", "Together these used 23 vCPU-minutes."]}}